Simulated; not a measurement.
{"formula": "LuTiO3", "space_group": "Cc", "property": "refractive index and optical absorption", "method": {"name": "r²SCAN+U by independent particles, moved to HSE06's gap, without excitons, local fields, phonons or spin–orbit coupling", "program": "dft", "known_error": "We have no test on magnets, and in our tests on 54 other crystals with direct gaps over 1.2 eV, it missed the refractive index measured below the gap by 3% on average."}, "notes": ["In a magnet one shift for all transitions is crude, and those within an ion's own shell, which colour many such crystals, are missing.", "r²SCAN puts lutetium's filled 4f level too high, so it may form the valence top here or mix into it, where a real crystal's doesn't.", "HSE06 can hold up moments and open a false gap in a compound that is really a metal, as many with one d electron or a mixed valence are.", "The onsets share the error of HSE06's gap. In our tests on seven magnetic oxides of Ti or V, HSE06's gap was 0.9 to 2.2 eV wider than the measured one.", "The remaining notes are on the crystal's structure and ground state.", "r²SCAN+U can choose the wrong magnetic order, or give one to a crystal that really has none.", "A U can give moments to a compound with one d electron that really has none, as it does the metal SrVO₃, and VO₂, whose ions really pair."], "caution": "The crystal's structure or ground state is in some doubt; see the notes after the results.", "values": {"refractive_index_at_long_wavelengths": 2.4, "electronic_permittivity": 5.76, "refractive_index_at_589_nm": 2.65, "refractive_index_at_589_nm_by_polarisation": {"at 14° from c": 2.32, "at 13° from a": 2.66, "along b": 2.95}, "birefringence_at_long_wavelengths": 0.354, "birefringence_at_589_nm": 0.632, "abbe_number": null, "onset_of_direct_absorption_at_1_per_μm_eV": 1.75, "onset_above_band_gap_eV": 0.19, "onset_of_direct_absorption_at_10_per_μm_eV": 2.32, "direct_absorption_at_589_nm_per_μm": 7.2, "efficiency_of_an_ideal_solar_cell_0.5_μm_thick_by_direct_absorption_percent": 25.2}, "structure": {"cell": {"a": 10.385, "b": 5.989, "c": 11.792, "beta": 90.39}, "sites": [["Lu", "4a", 0, 0.0035, 0], ["Lu", "4a", 0.1619, 0.4967, 0.4563], ["Lu", "4a", 0.328, 0.0053, 0.0021], ["Ti", "4a", 0.1852, 0.1874, 0.7325], ["Ti", "4a", 0.3307, 0.384, 0.2326], ["Ti", "4a", 0.4721, 0.1896, 0.7332], ["O", "4a", 0.0061, 0.0061, 0.7134], ["O", "4a", 0.0082, 0.347, 0.0707], ["O", "4a", 0.1553, 0.4873, 0.2599], ["O", "4a", 0.1634, 0.1467, 0.9023], ["O", "4a", 0.1647, 0.1937, 0.561], ["O", "4a", 0.317, 0.357, 0.0684], ["O", "4a", 0.3311, 0.0185, 0.2086], ["O", "4a", 0.346, 0.3199, 0.3925], ["O", "4a", 0.4795, 0.1804, 0.8968]], "relaxed_in": "r²SCAN+U (U = 1.4 eV on Ti)", "starting_structure": "a guess, made by putting other elements into another crystal's structure, and relaxing or resizing it with learned potentials"}, "ground_state": {"method": "r²SCAN+U", "program": "dft", "energy_above_hull_meV_per_atom": 10, "magnetic_order": "ferromagnetic", "kind_of_order_is_decided_in_this_method": false}, "notes_on_the_results": {"notes": ["Every transition is moved up by 0.69 eV, which makes the least direct gap 1.66 eV, as in HSE06. The band gap in HSE06 is 1.56 eV, and without phonons nothing is absorbed between the two.", "The transition across r²SCAN+U's least direct gap, at Γ, is forbidden or nearly so: its Kane energy 2|p|²/m is under 0.01 eV. The first transition at that point whose mean Kane energy is 1 eV or more lies 2.67 eV higher.", "Some polarisation reaches 1 per μm at 1.69 eV, and at 2.07 eV all of them do, a spread of 0.38 eV. The first polarisation lies along b and the last along c, 90° apart.", "Up to 9 eV, the mean ε₂, smoothed, has peaks of 5.9 at 2.6 eV, 1.4 at 4.3 eV and 3.6 at 5.9 eV.", "Light of 589 nm lies above the direct gap, so the index there is the real part of a complex one, which we haven't tested and which can change fast with the wavelength. The mean index doesn't rise from 656 nm to 486, where it is 2.75 and 2.72, so it has no Abbe number.", "Sunlight (AM1.5G) offers 26.8 mA/cm² above the band gap of 1.56 eV, of which a film 500 nm thick on a mirror, with no reflection at its front, absorbs 21.8 by direct transitions. With only the radiative loss of a perfect absorber with that gap, a film's efficiency would be 25.2%.", "The remaining notes are on the crystal's structure and ground state.", "Learned potentials relaxed some other structures of this formula and put them higher, and DFT didn't calculate them, so one may still be lower.", "The magnetic order is undecided, since the lowest states are too close to rank with confidence."]}, "run_times": {"this_property": ["HSE06 single point with band energies (30 atoms, 24 k-points, bands at 6 k-points, spin-polarised): 5.5 min on 16 vCPUs (AMD EPYC).", "r²SCAN+U single point with independent-particle optics, 2 runs (30 atoms, 120 k-points, spin-polarised): 4.5 min (1 k-point for the optics, 98 empty bands) and 65 min (143 empty bands) on 16 vCPUs (AMD EPYC).", "Together these used 20 vCPU-hours."]}}